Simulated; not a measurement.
{"fragment": "Al(CH2CHCH2)I", "formula": "AlC3H5I", "face": "NiAl(110)", "about": "Part of a network of reactions for the thermal atomic layer deposition of NiAl on itself. The slab was cut from the crystal at rev-vdW-DF2's lattice (a = 2.881 Å), and is 6.2 Å thick, with its lowest 50% of atoms held and Al and Ni outermost. In rev-vdW-DF2 it had the lowest surface energy of 8 endings of 5 low-index faces that aren't polar, each in its smallest cell, at chemical potentials midway between those of the film's equilibria with its two neighbouring solids. In rev-vdW-DF2's tests of this slab with Cl, CO and an adatom, a finer k-mesh than the energies' moved an energy of adsorption by up to 0.02 eV (1.2%), a wider cell (where the site was the same) by 0.01 eV (1.1%), and more held layers by 0.04 eV (2.9%), where the percentages are of those energies' mean size.", "method": "Plane-wave PAW DFT. rev-vdW-DF2 made the structures and vibrations, from starts that learned potentials proposed, and r²SCAN+rVV10, optB88-vdW and RPBE are single points on those structures. optB88-vdW is close kin to rev-vdW-DF2, so their agreement shows little, and RPBE has no dispersion, so it binds large fragments too weakly. A star marks what is adsorbed. Each fragment is alone in its cell on a clean face, where a film that grows is crowded and rough. Energies are electronic, with no zero-point energy unless they say so. The slab is Al32Ni32, with its lowest 32 atoms held, in a cell of 0.94 nm² by 22.5 Å, with a dipole correction. Its k-mesh is 2×2 shifted for structures and 3×3 for energies, which are extrapolated from a Gaussian smearing of 0.2 eV. Each energy had a search for lower electronic states. rev-vdW-DF2's also tested for a magnet, and the other methods have spin only where it found one. Free molecules and solids were relaxed in rev-vdW-DF2 too, in cells and meshes of their own, and each method has one cutoff for them and the slab. Atoms count as bonded within 1.22 times the sum of their covalent radii plus 0.1 Å, and hollows of different stacking aren't told apart. Wavenumbers are with the slab held still, so by the reduced mass the stretch of a bond to one of its atoms is too low, by up to about half where that atom is much the lighter.", "search": "The learned potential PET-MAD relaxed 112 starts, which were made by docking it at random sites. It then tried 96 changes to the lowest. Another learned potential relaxed 144 more starts. DFT relaxed 5 of the proposed structures.", "known_errors": ["Against 9 binding energies of H, O and small molecules on Ru, Rh and Ir, derived from measurements, the mean absolute error was 0.33 eV (29% of the mean size) in rev-vdW-DF2, 0.49 (43%) in r²SCAN+rVV10, 0.33 (29%) in optB88-vdW and 0.29 (25%) in RPBE. In rev-vdW-DF2, all of them were too strong. RPBE's error is mostly that of NH₃ and two alkanes, which it binds too weakly or not at all. In rev-vdW-DF2, 7 differences between them of over 0.2 eV (0.61 on average) were 25% off, and 100% had the right sign. So rev-vdW-DF2 missed our pass mark (0.2 eV and 25%, with differences under 50% off and 85% right in sign). Trends between faces are barely tested. No measured case had a halogen, a precursor or a large ligand, or was on Mo or a compound.", "In all 26 whole reactions that were checked against tabulated enthalpies (of metal halides, carbonyls and RuO₄), all four methods put the way from the gaseous precursor to the film too far uphill, by a mean 1.6 to 1.9 eV a molecule (47% to 57% of the mean size). Their spread doesn't show this error, and how it's shared among the steps is unknown.", "A random 75 early fragments were searched again, about three times as hard and from another seed. In rev-vdW-DF2 that found a state over 0.1 eV lower (3% of a mean formation energy) in 6 of them, by at most 0.8 eV. The larger ones among them had had about 50 to 65 starts on PET-MAD, where later ones have 112."], "first_starts_that_became_something_else_on_PET-MAD": {"Al(CH2CHCH2)* + I*": 52}, "formation_energy_eV": {"reaction": "Al(solid) + 3 CH4(g) + HI(g) → Al(CH2CHCH2)I* + 4 H2(g)", "rev-vdW-DF2": 0.68, "r²SCAN+rVV10": 0.85, "optB88-vdW": 0.48, "RPBE": 1.99, "range": "1.51 eV, 151% of their mean size (0.37 eV without RPBE)", "signs": "agree"}, "in_rev-vdW-DF2": {"bonded": "Al to 2 Al and 2 Ni; C to 1 Al; I to 1 Al", "bonds_to_the_slab_Å": {"Al1–Ni(s)": [2.37, 2.51], "Al1–Al(s)": [2.85, 2.86], "C2–Al(s)": [2.45], "I10–Al(s)": [3.19]}, "own_bonds_Å": {"C2–C5": 1.37, "Al1–C7": 2.05, "C5–C7": 1.45, "Al1–I10": 2.65}, "bader_charge_e": 0.29, "bader_charges_e": {"Al1": 1.68, "C2": -0.29, "C5": -0.03, "C7": -0.57, "I10": -0.68}, "work_function_eV": {"clean": 4.89, "with_it": 4.51}, "d_band_centre_of_the_bonded_atoms_when_clean_eV": -1.53, "largest_move_of_a_slab_atom_Å": 0.23, "wavenumbers_cm-1": "18 34 64 72 96 130 136 165 207 287 314 411 504 654 723 816 939 953 991 1002 1191 1267 1370 1423 1532 2955 3011 3018 3027 3107", "poses_and_their_eV_above_it_on_the_structures_mesh": [["Al to 2 Al and 2 Ni; C to 1 Al; I to 1 Al", 0.0], ["Al to 2 Al and 2 Ni; I to 1 Al", 0.03], ["Al to 2 Al and 2 Ni; I to 1 Al", 0.09]], "structure_Å": "Al1 0.00 0.00 1.86; C2 0.13 -3.61 2.66; H3 -0.95 -3.55 2.88; H4 0.54 -4.61 2.52; C5 0.96 -2.56 2.96; H6 2.03 -2.71 2.80; C7 0.53 -1.24 3.39; H8 1.31 -0.69 3.95; H9 -0.41 -1.25 3.97; I10 -1.44 1.81 3.15; Al(s) -1.64 1.40 -0.01; Al(s) 1.83 -1.02 -0.09; Ni(s) 0.90 1.27 -0.11; Ni(s) -0.74 -0.96 -0.18; Al(s) 0.10 -3.31 0.23"}, "run_times": ["a search for a fragment's poses with the learned potential PET-MAD (74 atoms): 661 s on 16 vCPUs (AMD EPYC).", "relaxations with a learned potential, and not DFT (74 atoms): 21 s on one shared H100.", "rev-vdW-DF2 relaxation of a slab, 6 runs (64 to 74 atoms): 23 to 261 s each on 16 vCPUs (AMD EPYC).", "rev-vdW-DF2 single point on a slab, with a search for lower electronic states, 4 runs (64 to 74 atoms): 11 to 285 s each on 16 vCPUs (AMD EPYC).", "r²SCAN+rVV10 single point on a slab, with a search for lower electronic states, 2 runs (64 to 74 atoms): 71 to 107 s each on 16 vCPUs (AMD EPYC).", "optB88-vdW single point on a slab, with a search for lower electronic states, 2 runs (64 to 74 atoms): 18 to 38 s each on 16 vCPUs (AMD EPYC).", "RPBE single point on a slab, with a search for lower electronic states, 2 runs (64 to 74 atoms): 17 to 36 s each on 16 vCPUs (AMD EPYC).", "rev-vdW-DF2 force constants of an adsorbate by finite differences in the DFT code, 2 runs (74 atoms): 482 to 487 s each on 16 vCPUs (AMD EPYC)."]}